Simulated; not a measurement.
{"material": "amorphous SiO₂/largely crystalline HfO₂ with an oxide layer of 75% Nd and 25% Sr", "family": "dipole layers between amorphous silica and largely crystalline hafnia", "design": {"dopant": "Nd", "codopant": "Sr", "share": 25}, "added_cations_1e14_per_cm2": {"Nd": 5.44, "Sr": 1.81}, "method": "Learned potentials made this structure. NEP89 quenched the two films, and PET-MAD relaxed them, and then, with every mass set to 25 u, melted the middle of the stack at 5000 K, held it at 3200 K for 4.5 ps, cooled it to 1400 K in 9 ps and then to 100 K, and relaxed it. r²SCAN in our DFT code at 500 eV (PAW, Γ point, dipole correction) then relaxed it for up to 12 steps, towards 0.12 eV/Å. Atoms tagged 0 stayed where the potentials put them, and those tagged 2 moved as one body. The undoped stacks' and crystalline oxides' values were calculated beforehand in our DFT code, with the same PAW files. A threshold shift is the vacuum step of a blank, which is the same stack with a layer of HfO₂, less this stack's. The learned potential is poor for open 4f shells, so it melted La in place of Nd, and only the DFT relaxation tells the two apart. There Nd is trivalent, with its 4f electrons held in the core, so their levels are left out of the gap.", "check_against_measurements": "This method missed its check: for six elements, differences between mean shifts were 0.32 V off, where 0.25 was allowed and predicting no change gives 0.44. That supports a large change's direction, and not its size. The other quantities are unchecked. No measured shift was compared for Nd. Measured with Sr alone, in other stacks: the most negative of five caps of unknown dose (Kirsch et al., Applied Physics Letters, 2008), whose shifts were 0.25 to 0.6 V in size (Sivasubramani et al., VLSI Symposium 2007).", "limits": "There is no silicon channel, gate metal or fixed charge, and the layer was put at the interface by hand. The potentials have no explicit long-range electrostatics. PET-MAD's energies favour large dipoles more than r²SCAN's do, so it probably exaggerates differences between layers. The slab's free faces can set its gap. The melt's height is fixed by an assumed volume for each oxide, which the added thickness mostly repeats.", "note": "This is one small glass. Its step scatters from glass to glass by 0.6 to 1.2 V, depending on the layer, so only the mean of many is a prediction. A state's shares are as our DFT code divides it among the atoms, and another division would give other shares.", "caution": "Some of these results are doubtful; see the notes after them.", "zero_of_the_shifts": "The blank only adds HfO₂ to HfO₂, which should shift nothing, yet its vacuum step lies 0.26 ± 0.05 V from that of the stack with no layer, for an unknown cause. So the zero of these shifts is unsure by about that much, and those from the blank were mostly more negative than the measured ones.", "threshold_shift_of_all_cells_V": {"mean": -0.916, "standard_error": 0.079, "cells": 127, "mean_from_the_stack_with_no_layer": -0.652}, "r2SCAN": {"vacuum_step_hafnia_less_silica_eV": -0.468, "slab_gap_eV": 4.011, "highest_filled_state_shares": {"O": 0.95, "Si": 0.0, "Hf": 0.01, "Nd": 0.03, "Sr": 0.0}, "lowest_empty_state_shares": {"O": 0.7, "Si": 0.22, "Hf": 0.01, "Nd": 0.04, "Sr": 0.03}, "threshold_shift_V": -0.915, "largest_force_left_eV_per_angstrom": 0.133, "dopants": {"Nd": {"effective_coordination_number": 6.25, "oxygen_bond_angstrom": 2.435, "share_of_its_oxygens_on_Si": 0.56, "share_of_its_oxygens_on_Hf": 0.5}, "Sr": {"effective_coordination_number": 4.37, "oxygen_bond_angstrom": 2.462, "share_of_its_oxygens_on_Si": 0.6, "share_of_its_oxygens_on_Hf": 0.4}}, "Si_O_Si_bridges": 41, "oxygens_on_one_Si": 14, "O_O_bonds": 0}, "structure_from_the_learned_potentials": {"cell_angstrom": [10.5, 10.5, 29.0], "elements": "O O O O O O O O Si O Si O O O Si O Si O O Si O Si O O Si Si Si O O O Si O O O Si O Si O O O Si O O O O O O O O Si Si Si Si O Si O O O O Si O O Si O Si O Si O O O Si Si Hf O O Hf Hf O O O O Hf O O O O O Hf O Hf O O O O Hf O O Hf O Hf O Hf O O O O O O Hf O O O O Hf Hf Hf O Hf O O Hf O O O Hf O Hf O O O Hf Hf O O Hf O Hf O O O Hf O Hf O Nd O O Nd Sr O Nd O Nd O O O O Nd O O Sr Nd O", "tags": "0010101011011011001010000001111001010101011010001010001011110011101010112121222212122121111211212112121222112222121121221121221221221121111212111111111111111111111", "positions_angstrom": [[5.346, 7.885, 5.356], [6.791, 5.822, 5.757], [7.529, 0.903, 10.44], [0.037, 2.566, 6.572], [6.295, 7.82, 14.187], [3.437, 4.273, 7.991], [0.685, 3.851, 12.273], [1.665, 0.792, 5.604], [3.842, 8.793, 11.144], [9.744, 9.371, 12.576], [1.586, 2.216, 6.366], [7.248, 5.044, 9.734], [2.314, 8.35, 11.566], [2.336, 8.826, 7.102], [7.572, 10.202, 9.289], [1.672, 3.393, 9.757], [7.77, 0.373, 6.205], [4.191, 5.452, 5.732], [7.808, 3.201, 11.737], [1.474, 7.513, 7.579], [4.695, 1.892, 12.382], [8.383, 5.905, 6.026], [7.542, 0.557, 7.8], [5.347, 9.317, 7.552], [9.937, 8.491, 5.816], [5.214, 8.133, 8.667], [2.143, 9.734, 5.741], [7.834, 9.955, 14.51], [5.107, 8.417, 12.086], [4.071, 7.993, 9.755], [9.156, 8.599, 11.273], [5.153, 6.782, 7.752], [8.458, 3.424, 7.891], [2.077, 1.693, 11.611], [2.932, 2.97, 8.806], [3.864, 10.376, 10.918], [5.375, 6.476, 6.155], [7.816, 7.819, 11.836], [8.534, 5.994, 7.651], [2.29, 0.623, 16.45], [9.028, 3.075, 6.393], [10.04, 2.008, 10.773], [9.765, 4.89, 9.797], [8.937, 9.77, 5.906], [2.015, 5.841, 11.407], [9.098, 7.178, 5.279], [3.725, 9.862, 5.3], [1.899, 6.135, 6.799], [8.929, 9.422, 9.89], [8.52, 4.809, 8.762], [6.358, 7.425, 12.643], [2.922, 4.879, 6.56], [5.168, 9.394, 5.924], [10.449, 7.977, 7.271], [9.749, 5.828, 16.294], [0.84, 8.941, 5.037], [6.51, 8.92, 9.483], [10.321, 7.476, 11.0], [6.24, 5.866, 12.373], [1.537, 5.183, 12.882], [6.382, 10.398, 5.491], [2.355, 1.893, 7.752], [1.424, 7.188, 10.74], [4.011, 2.328, 9.86], [8.534, 1.821, 11.411], [8.192, 1.866, 5.697], [3.65, 1.444, 11.271], [2.261, 3.598, 5.768], [1.638, 7.259, 9.159], [8.988, 4.465, 5.542], [9.202, 10.402, 13.785], [0.95, 2.763, 11.068], [3.948, 2.433, 23.538], [1.893, 0.681, 20.165], [2.66, 4.186, 23.908], [5.451, 7.694, 18.725], [1.283, 4.185, 22.438], [0.161, 9.436, 22.141], [7.941, 5.928, 21.947], [7.935, 9.43, 21.947], [6.836, 2.508, 18.199], [3.945, 9.433, 23.538], [4.29, 9.696, 18.564], [5.414, 5.934, 22.14], [5.099, 7.683, 23.959], [6.774, 4.172, 20.263], [2.687, 9.434, 21.955], [8.224, 2.431, 19.747], [0.205, 4.521, 16.337], [0.218, 4.186, 18.505], [1.694, 2.8, 18.143], [7.905, 7.682, 23.899], [9.537, 2.567, 18.146], [4.006, 7.689, 20.167], [1.282, 7.686, 22.44], [9.367, 5.902, 17.983], [2.654, 0.684, 23.909], [2.745, 9.304, 19.858], [2.796, 7.774, 15.862], [3.951, 5.933, 23.536], [4.359, 2.03, 18.763], [6.534, 4.185, 22.433], [4.014, 4.244, 19.932], [10.346, 7.686, 23.963], [5.101, 4.184, 23.96], [2.657, 7.686, 23.911], [9.448, 9.184, 17.968], [3.601, 9.759, 14.392], [9.194, 9.433, 23.53], [2.691, 5.937, 21.954], [0.163, 2.436, 22.142], [5.41, 9.436, 22.143], [4.66, 4.082, 16.606], [9.196, 2.435, 23.531], [5.798, 0.734, 18.281], [3.548, 9.628, 16.457], [5.097, 0.685, 23.962], [5.427, 4.161, 18.465], [7.904, 0.686, 23.896], [10.344, 0.684, 23.96], [0.249, 7.629, 18.464], [6.794, 7.67, 20.305], [7.907, 4.187, 23.908], [6.673, 5.941, 18.334], [6.527, 0.685, 22.43], [7.937, 2.442, 21.947], [8.269, 9.432, 19.793], [0.166, 5.936, 22.147], [10.348, 4.183, 23.962], [9.302, 0.644, 19.852], [1.28, 0.685, 22.438], [9.195, 5.932, 23.533], [5.305, 0.337, 16.291], [1.445, 5.932, 18.4], [6.53, 7.685, 22.43], [1.464, 7.712, 20.292], [2.874, 5.953, 19.81], [6.734, 0.676, 20.206], [4.192, 6.109, 18.215], [2.689, 2.431, 21.956], [8.078, 5.888, 19.817], [5.411, 2.436, 22.142], [2.769, 2.561, 19.83], [1.49, 4.188, 20.308], [4.456, 6.186, 15.628], [8.413, 6.036, 15.446], [6.902, 9.375, 18.285], [1.214, 8.329, 14.402], [2.55, 3.033, 15.848], [2.716, 4.841, 13.906], [5.536, 0.051, 13.928], [0.424, 6.221, 13.422], [0.306, 0.647, 17.722], [1.706, 9.078, 18.131], [10.396, 10.356, 14.85], [10.499, 7.317, 16.272], [9.304, 4.246, 20.014], [7.741, 8.243, 16.142], [5.396, 7.999, 16.692], [8.765, 1.188, 12.898], [5.623, 3.995, 11.043], [8.805, 5.299, 11.769], [9.317, 7.599, 19.954]]}, "structure_after_r2SCAN": {"cell_angstrom": [10.5, 10.5, 29.0], "elements": "O O O O O O O O Si O Si O O O Si O Si O O Si O Si O O Si Si Si O O O Si O O O Si O Si O O O Si O O O O O O O O Si Si Si Si O Si O O O O Si O O Si O Si O Si O O O Si Si Hf O O Hf Hf O O O O Hf O O O O O Hf O Hf O O O O Hf O O Hf O Hf O Hf O O O O O O Hf O O O O Hf Hf Hf O Hf O O Hf O O O Hf O Hf O O O Hf Hf O O Hf O Hf O O O Hf O Hf O Nd O O Nd Sr O Nd O Nd O O O O Nd O O Sr Nd O", "tags": "0010101011011011001010000001111001010101011010001010001011110011101010112121222212122121111211212112121222112222121121221121221221221121111212111111111111111111111", "positions_angstrom": [[5.346, 7.885, 5.356], [6.791, 5.822, 5.757], [7.456, 0.865, 10.384], [0.037, 2.566, 6.572], [6.33, 7.818, 13.865], [3.437, 4.273, 7.991], [0.632, 3.822, 12.198], [1.665, 0.792, 5.604], [3.777, 8.775, 11.08], [9.63, 9.349, 12.394], [1.586, 2.216, 6.366], [7.224, 5.068, 9.687], [2.264, 8.267, 11.498], [2.336, 8.826, 7.102], [7.549, 10.177, 9.239], [1.629, 3.346, 9.71], [7.77, 0.373, 6.205], [4.191, 5.452, 5.732], [7.794, 3.211, 11.616], [1.474, 7.513, 7.579], [4.625, 1.845, 12.388], [8.383, 5.905, 6.026], [7.542, 0.557, 7.8], [5.347, 9.317, 7.552], [9.937, 8.491, 5.816], [5.214, 8.133, 8.667], [2.143, 9.734, 5.741], [7.842, 9.842, 14.416], [5.144, 8.303, 11.8], [3.97, 8.06, 9.635], [9.133, 8.518, 11.091], [5.153, 6.782, 7.752], [8.458, 3.424, 7.891], [2.016, 1.661, 11.583], [2.932, 2.97, 8.806], [3.822, 10.36, 10.858], [5.375, 6.476, 6.155], [7.815, 7.669, 11.581], [8.534, 5.994, 7.651], [2.269, 0.414, 15.693], [9.028, 3.075, 6.393], [9.997, 1.916, 10.737], [9.754, 4.856, 9.803], [8.937, 9.77, 5.906], [2.066, 5.717, 11.197], [9.098, 7.178, 5.279], [3.725, 9.862, 5.3], [1.899, 6.135, 6.799], [8.928, 9.399, 9.747], [8.52, 4.809, 8.762], [6.361, 7.328, 12.365], [2.922, 4.879, 6.56], [5.168, 9.394, 5.924], [10.449, 7.977, 7.271], [9.851, 5.855, 15.329], [0.84, 8.941, 5.037], [6.501, 8.898, 9.47], [10.308, 7.415, 10.899], [6.186, 5.764, 12.267], [1.604, 5.11, 12.692], [6.382, 10.398, 5.491], [2.355, 1.893, 7.752], [1.394, 7.076, 10.671], [3.98, 2.302, 9.864], [8.464, 1.811, 11.317], [8.192, 1.866, 5.697], [3.589, 1.413, 11.259], [2.261, 3.598, 5.768], [1.635, 7.233, 9.12], [8.988, 4.465, 5.542], [9.112, 10.382, 13.619], [0.883, 2.724, 11.006], [3.916, 2.393, 22.728], [1.838, 0.647, 19.339], [2.627, 4.146, 23.098], [5.387, 7.665, 18.041], [1.25, 4.145, 21.628], [0.128, 9.396, 21.331], [7.908, 5.889, 21.137], [7.902, 9.39, 21.137], [6.849, 2.448, 17.44], [3.912, 9.393, 22.728], [4.274, 9.715, 17.917], [5.381, 5.894, 21.33], [5.066, 7.644, 23.149], [6.764, 4.175, 19.441], [2.654, 9.394, 21.145], [8.262, 2.405, 18.924], [0.241, 4.53, 15.473], [0.219, 4.118, 17.535], [1.721, 2.745, 17.259], [7.872, 7.642, 23.089], [9.538, 2.494, 17.286], [3.915, 7.627, 19.399], [1.249, 7.646, 21.63], [9.313, 5.945, 17.016], [2.621, 0.644, 23.1], [2.677, 9.265, 19.086], [2.732, 7.645, 15.199], [3.918, 5.893, 22.726], [4.348, 2.053, 17.94], [6.501, 4.145, 21.623], [3.967, 4.185, 19.182], [10.313, 7.646, 23.153], [5.068, 4.144, 23.15], [2.624, 7.646, 23.101], [9.435, 9.17, 17.24], [3.614, 9.595, 13.722], [9.161, 9.393, 22.721], [2.658, 5.897, 21.144], [0.13, 2.396, 21.332], [5.377, 9.396, 21.333], [4.878, 4.034, 15.841], [9.163, 2.395, 22.721], [5.783, 0.708, 17.557], [3.54, 9.433, 15.823], [5.064, 0.645, 23.152], [5.425, 4.107, 17.748], [7.871, 0.646, 23.086], [10.311, 0.645, 23.15], [0.216, 7.585, 17.666], [6.77, 7.634, 19.537], [7.874, 4.147, 23.098], [6.697, 6.023, 17.48], [6.494, 0.646, 21.62], [7.905, 2.403, 21.138], [8.264, 9.42, 19.018], [0.133, 5.897, 21.337], [10.315, 4.143, 23.152], [9.294, 0.631, 19.077], [1.248, 0.645, 21.628], [9.162, 5.893, 22.724], [5.162, 0.421, 15.605], [1.404, 5.898, 17.581], [6.497, 7.645, 21.62], [1.396, 7.664, 19.496], [2.804, 5.878, 19.017], [6.725, 0.634, 19.433], [4.2, 6.002, 17.485], [2.656, 2.392, 21.146], [8.076, 5.864, 18.994], [5.378, 2.396, 21.332], [2.714, 2.528, 19.006], [1.444, 4.127, 19.466], [4.405, 6.106, 15.008], [8.566, 5.929, 14.363], [6.867, 9.326, 17.538], [1.249, 8.544, 13.843], [3.156, 2.552, 15.08], [2.879, 4.719, 13.561], [5.67, -0.1, 13.496], [0.588, 6.252, 13.185], [0.322, 0.594, 16.928], [1.718, 8.992, 17.335], [10.412, 10.498, 14.522], [10.404, 7.425, 15.47], [9.3, 4.244, 19.08], [7.736, 7.932, 15.721], [5.238, 8.04, 16.061], [8.51, 1.128, 12.789], [5.626, 3.944, 10.919], [8.772, 5.268, 11.843], [9.279, 7.536, 19.148]]}, "notes_on_the_results": {"known_limit": "Where our DFT code holds a lanthanide's 4f shell in the core, it uses pslibrary's PAW files with an added f projector. That projector was set by agreement with VASP, so a repeat in VASP isn't wholly independent. "}, "run_times": ["melt and quench of 2 cells with the learned potential PET-MAD, 64 runs (163 atoms): 2,033 to 6,012 s each on 4 vCPUs (AMD EPYC, Intel Xeon).", "r²SCAN relaxation in our DFT code, 127 runs (163 atoms): 137 to 803 s each on 16 vCPUs (AMD EPYC, Intel Xeon).", "HSE06 single point in our DFT code, 4 runs (163 atoms): 498 to 912 s each on 16 vCPUs (AMD EPYC, Intel Xeon)."]}